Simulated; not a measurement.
{"formula": "EuB6", "space_group": "Pm-3m", "property": "the elastic constants, and the bulk, shear and Young's moduli", "method": {"name": "small strains, starting from the crystal as relaxed in rVV10", "program": "VASP 6.6.1", "run_in": "rVV10", "as_run": ["VASP strained the relaxed crystal, in rVV10."], "in_general": "The cell is strained slightly along each independent direction, its atoms are relaxed, and the elastic constants are read from the stresses, in the ground state's own method and magnetic order. The moduli are Hill's means for a dense polycrystal at 0 K. They say how a perfect crystal gives at first, and nothing of when it yields or breaks. Our DFT code, VASP or ABINIT gives the forces and stresses, and our own scripts fit the constants to them. Outside our DFT code they also relax the atoms, and they correct VASP's stress for its cutoff."}, "notes": ["VASP strained the relaxed crystal, in rVV10."], "caution": "Some of these results are doubtful; see the notes after them.", "values": {"bulk_modulus_in_GPa": 157, "shear_modulus_in_GPa": 108, "Young's_modulus_in_GPa": 263}, "structure": {"cell": {"a": 4.152}, "sites": [["Eu", "1a", 0, 0, 0], ["B", "6f", 0.2009, 0.5, 0.5]], "relaxed_in": "rVV10", "starting_structure": "a measured one from the Crystallography Open Database"}, "notes_on_the_results": {"notes": ["Elastic constants in GPa (atoms relaxed under strains of about 2%): C₁₁ = 438, C₁₂ = 15.9, C₄₄ = 66.5.", "A polycrystal, by Hill's mean: bulk modulus 157 GPa, shear modulus 108 GPa, Young's modulus 263 GPa, Poisson's ratio 0.22. The crystal is so anisotropic that the mean is only a rough guide, since Reuss's and Voigt's bounds put the shear modulus between 91.6 and 124 GPa."]}, "run_times": {"this_calculation": ["The learned potential PET-OMat, finite-difference Hessian to precondition DFT's relaxation, 3 runs (7 atoms): 10 to 12 s each on 4 vCPUs (AMD EPYC), summing to 33 s.", "VASP, rVV10 relaxation in a fixed cell for the elastic constants, 3 runs (7 atoms, 16×16×16 k-mesh, spin-polarised): from 2.4 min (2 steps) to 17 min (3 steps) on 16 vCPUs, summing to 33 min.", "Together these used 9.0 vCPU-hours."]}}